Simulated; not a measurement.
{"formula": "Na2Tl3Br5", "space_group": "C2/m", "property": "refractive index and optical absorption", "method": {"name": "r²SCAN+rVV10 by independent particles, moved to HSE06's gap, without excitons, local fields, phonons or spin–orbit coupling", "program": "dft", "known_error": "In our tests on 54 crystals with direct gaps over 1.2 eV, it missed the refractive index measured below the gap by 3% on average, while Abbe numbers were about a quarter too high, and absorption near the edge was often only half the measured."}, "notes": ["If p, d or f levels of Tl form a band edge, spin–orbit coupling mixes them, which can brighten a weak or forbidden transition, though not one that parity forbids, and can shrink the spread between polarisations.", "The onsets share the error of HSE06's gap. In our tests on ten halides of Tl or Pb, HSE06 without spin–orbit coupling missed the measured gap by 0.3 eV on average, either way.", "In our tests on five halides of Tl or Pb, HSE06's gap with the coupling was 0.4 to 1.0 eV narrower than the measured one.", "Coordinates of k are in the reciprocal axes of the conventional cell.", "The remaining notes are on the crystal's structure and ground state.", "Without spin–orbit coupling, the gap in r²SCAN+rVV10 of a halide of Tl or Pb is typically about 10% too narrow.", "With spin–orbit coupling a gap in r²SCAN+rVV10 is usually too narrow, so it needn't be nearer the real one than the gap without."], "caution": "Some of these results are doubtful; see the notes after them.", "values": {"refractive_index_at_long_wavelengths": 2.05, "electronic_permittivity": 4.21, "refractive_index_at_589_nm": 2.14, "refractive_index_at_589_nm_by_polarisation": {"at 46° from a": 2.11, "along b": 2.14, "at 15° from c": 2.18}, "birefringence_at_long_wavelengths": 0.061, "birefringence_at_589_nm": 0.071, "abbe_number": 15, "onset_of_direct_absorption_at_1_per_μm_eV": 3.57, "onset_above_band_gap_eV": 0.4, "onset_of_direct_absorption_at_10_per_μm_eV": 3.84, "direct_absorption_at_589_nm_per_μm": 0, "efficiency_of_an_ideal_solar_cell_0.5_μm_thick_by_direct_absorption_percent": 1.1}, "structure": {"cell": {"a": 14.566, "b": 4.418, "c": 11.374, "beta": 120.82}, "sites": [["Na", "4i", 0.4001, 0, 0.5876], ["Tl", "2a", 0, 0, 0], ["Tl", "4i", 0.214, 0, 0.7976], ["Br", "2c", 0, 0, 0.5], ["Br", "4i", 0.1933, 0, 0.3294], ["Br", "4i", 0.4136, 0, 0.133]], "relaxed_in": "r²SCAN+rVV10", "starting_structure": "a calculated one from the Alexandria database"}, "ground_state": {"method": "r²SCAN+rVV10", "program": "dft", "energy_above_hull_meV_per_atom": 33, "magnetic_order": "none"}, "notes_on_the_results": {"notes": ["Every transition is moved up by 0.45 eV, which makes the least direct gap 3.43 eV, as in HSE06. The band gap in HSE06 is 3.17 eV, and without phonons nothing is absorbed between the two.", "The transition across r²SCAN+rVV10's least direct gap, at the zone-boundary point k = (0, 0, 0.5), is weak: its Kane energy 2|p|²/m is 0.90 eV, as a mean over polarisations. The first transition at that point whose mean Kane energy is 1 eV or more lies 1.21 eV higher.", "Some polarisation reaches 1 per μm at 3.46 eV, and at 3.78 eV all of them do, a spread of 0.32 eV. The first polarisation lies at 16° from a and the last at 13° from c, 87° apart.", "Up to 10 eV, the mean ε₂, smoothed by 0.1 eV, has a peak of 7.9 at 5.8 eV.", "Sunlight (AM1.5G) offers 1.1 mA/cm² above the band gap of 3.17 eV, of which a film 500 nm thick on a mirror, with no reflection at its front, absorbs 0.4 by direct transitions. With only the radiative loss of a perfect absorber with that gap, a film's efficiency would be 1.1%.", "Spin–orbit coupling, which is left out, narrows the least direct gap by 0.23 eV, and may move the onsets by as much."]}, "run_times": {"this_property": ["HSE06 single point with band energies (10 atoms, 30 k-points, bands at 6 k-points): 23 s on 16 vCPUs (Intel Xeon).", "r²SCAN+rVV10 single point with independent-particle optics (10 atoms, 81 k-points, 101 bands, k·p interpolation between the k-points): 1.7 min on 4 vCPUs (Intel Xeon).", "r²SCAN+rVV10 single point with independent-particle optics (10 atoms, 81 k-points, 1 k-point for the optics, 23 empty bands): 54 s on 4 vCPUs (Intel Xeon).", "Together these used 16 vCPU-minutes."]}}